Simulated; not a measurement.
{"formula": "Ru3(CO)6Cl6·8H2O", "space_group": "P-1", "property": "Bader charges", "method": {"name": "r²SCAN+rVV10, with Bader's analysis of the density", "program": "our DFT code", "known_error": "In our tests on over 100 crystals, our DFT code's and VASP's mean charges of an element differed by 0.01 e in the median, and by about 0.3 e at most, in perchlorates, where our DFT code's match a calculation with all the electrons."}, "notes": ["Sites are numbered by element in the order of the structure's list, and are given only where an element's atoms differ by 0.05 e or more.", "A Bader charge is not an oxidation state: in a salt it's usually smaller, and in an alloy it also counts how the atoms share the space.", "Our own script averages the atoms' charges, and gives any maximum of the density on a bond between two like atoms of a non-metal or metalloid to those atoms."], "caution": "The crystal's structure or ground state is in some doubt; see the notes after the results.", "structure": {"cell": {"a": 6.123, "b": 6.997, "c": 14.688, "alpha": 89.56, "beta": 99.67, "gamma": 116.13}, "sites": [["Ru", "1a", 0, 0, 0], ["Ru", "2i", 0.2504, 0.3793, 0.6727], ["H", "2i", 0.057, 0.031, 0.1812], ["H", "2i", 0.0946, 0.499, 0.1227], ["H", "2i", 0.2772, 0.3492, 0.9236], ["H", "2i", 0.2295, 0.7467, 0.0172], ["H", "2i", 0.2923, 0.4041, 0.0274], ["H", "2i", 0.3298, 0.8946, 0.9351], ["H", "2i", 0.322, 0.164, 0.1608], ["H", "2i", 0.3727, 0.6594, 0.1471], ["C", "2i", 0.097, 0.7888, 0.3406], ["C", "2i", 0.2153, 0.5955, 0.6046], ["C", "2i", 0.2655, 0.24, 0.5669], ["O", "2i", 0.1703, 0.0326, 0.1413], ["O", "2i", 0.1915, 0.7235, 0.5617], ["O", "2i", 0.2405, 0.5766, 0.0952], ["O", "2i", 0.1933, 0.8319, 0.9678], ["O", "2i", 0.2938, 0.2962, 0.9849], ["O", "2i", 0.3032, 0.8978, 0.3509], ["O", "2i", 0.2825, 0.1592, 0.5034], ["Cl", "2i", 0.2721, 0.567, 0.8155], ["Cl", "2i", 0.2959, 0.1019, 0.766], ["Cl", "2i", 0.3039, 0.4199, 0.3078]], "relaxed_in": "r²SCAN+rVV10", "starting_structure": "a measured one from the Crystallography Open Database"}, "values": {"mean_charges_e": {"Ru": 1.18, "H": 0.62, "C": 1.11, "O": -1.18, "Cl": -0.6}, "charges_of_unlike_sites_e": {"Ru1": 1.22, "Ru2": 1.16, "H1": 0.61, "H2": 0.62, "H3": 0.61, "H4": 0.66, "H5": 0.64, "H6": 0.61, "H7": 0.61, "H8": 0.62, "O1": -1.18, "O2": -1.17, "O3": -1.23, "O4": -1.2, "O5": -1.2, "O6": -1.15, "O7": -1.16}, "mean_basin_volumes_Å3": {"Ru": 13.4, "H": 2.1, "C": 9.4, "O": 17.4, "Cl": 29.9}}, "ground_state": {"method": "r²SCAN+rVV10", "program": "our DFT code", "energy_above_hull_meV_per_atom": 42, "magnetic_order": "none"}, "notes_on_the_results": {"notes": ["The remaining notes are on the crystal's structure and ground state.", "Its volume ends 6% smaller than in the measured structure from which it began. The calculation leaves out thermal and zero-point expansion.", "In our tests on crystals of molecules, so narrow a gap in r²SCAN+rVV10 was typically 25 to 40% narrower than HSE06's."]}, "run_times": {"this_property": ["Our DFT code, r²SCAN+rVV10 single point with Bader charges (45 atoms, 72 k-points): 44 s on 16 vCPUs (Intel Xeon)."]}}